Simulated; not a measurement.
{"subject": "A step of wet etching: the Sc–O bond of Sc(OH)₂(H₂O)–OSi(OH)₃, attacked in water by H₂O₂, keeping its O–O bond, with 3 further water molecules", "context": "The cluster is a free molecule that stands for one site of a silicate of Sc, with no lattice to hold it. A metal starts with at most four neighbours here, fewer than it has in many solids, and so may react far more easily than its film. Its levels include its uptake of water, which is taken to be fast, so they aren't like for like with a nonmetal's. It can take up only the case's own few waters, which it shares with any second metal, so it may still have too few. The etchant is met in peroxide baths. Clusters and etchants are crossed systematically, so this needn't be a workable etch, and one step's rate isn't a film's etch rate.", "cluster_smiles": "O[Si](O)(O)[O:2][Sc:1]([OH])([OH])<-[OH2]", "etchant_smiles": "[OH:3]O", "numbered_atoms": "1 is the centre, 2 leaves it, and 3 or an atom like it attacks. Protons on N, O, S and halogens are free to move, so the names are of the starting forms.", "total_charge": 0, "method": {"search": "A learned potential (OrbMol-v2), with a correction for the solvent that we fitted to DFT, searched at random for the complexes, intermediates and saddles, with protons passing directly or by way of the other molecules. It kept only paths on which the named etchant breaks the named bond, though a water may bind the centre too, and which leave the cluster's other bonds whole. So an attack by another of the molecules, on another bond or on a capping group may be faster. It also left out structures with a further bridge to a metal, which can be much lower. Most of that search ran on a quicker network that we taught to copy the potential, which then refined the lowest. A second search tried more of the waters on each metal, and other ways of sharing them and their protons, at the minima and saddles of the likelier paths, and a third did so again at those that then seemed to decide the barrier. DFT converged those that seemed clearly lower, and ωB97M-V chose among them. B3LYP-D4 binds each of a metal's ligands about 10 kJ/mol more weakly than ωB97M-V. That, and its liking for H₃O⁺, were then allowed for in choosing those forms, the paths and the side wells. All structures are closed shells, so no path by way of radicals, or of the solid's own electrons and holes, was searched.", "structures_and_vibrations": "B3LYP-D4 in PySCF, in a C-PCM continuum of water with SMD's radii (but at least 2 Å for metals), then converged the lowest candidates, followed each saddle downhill to both its ends by relaxations in short steps, and gave the vibrations, by differences of its forces. Its basis is def2-SVP on H to F, and def2-TZVP on heavier atoms without the main groups' f functions, with diffuse functions on N, chalcogens and halogens. Every structure, vibration and energy here is from DFT or beyond. ", "energies": "Final energies are single points by PySCF, in the def2-TZVPD basis with density fitting, in SMD's continuum of water at 25 °C, with SMD18's radii for Br and I and at least 2 Å for each metal. Elements past Kr have def2's scalar-relativistic core potentials, and there is no other relativity, no spin–orbit coupling and no counterpoise correction. The second continuum is C-PCM, with 1.2 times the van der Waals radii (1.32 Å for H, and at least 2.4 Å for metals) and no surface tensions. The values in a vacuum are on the same structures. There most ions with two or more negative charges don't bind their last electrons, which only the basis holds in. CCSD(T) is a composite estimate of its basis limit in a vacuum, with ωB97M-V's solvation energy added: Hartree–Fock in quadruple zeta, MP2's correlation extrapolated from triple and quadruple zeta (both by PySCF), and Psi4's DLPNO-CCSD(T) less its local MP2 in triple zeta, with its normal cut-offs, but for a tight one on pairs and looser ones on triples. The bases are jun-cc-pV(n+d)Z for H, B to F and Al to Cl, cc-pwCVnZ for the d block, and aug-cc-pwCVnZ less its highest diffuse shell for the heavier p block, with core potentials from Cu on. The d block's outer cores and the heavier p block's d shells are correlated, and other cores are frozen. On 14 small reactions of ours, the local approximation was 0.014 eV (0.6% of their mean size) from canonical CCSD(T) on average, and at most 0.04 eV (3%), and bound every complex a little too weakly.", "charges_and_bond_orders": "Charges, Wiberg's bond orders (both in intrinsic atomic orbitals) and frontier levels are ωB97M-V's in SMD. Atoms are numbered by their lines in that point's own structure, and angles are in degrees.", "free_energies": "A free energy adds to each method's energy the zero-point and thermal terms of a rigid rotor and harmonic oscillator, with Grimme's free-rotor entropy for soft modes, at 1 mol/L. Each state is the lowest arrangement that was found for it, with no symmetry number or entropy of conformers, so values are for one bond. Changes of conformer and of hydrogen bonds, the moves of protons away from an intermediate's centre or within the reactants' and products' complexes, and a metal's uptake of water are all taken to be fast.", "barriers_and_rates": "The barrier is the largest rise in free energy along the path, from the separate reactants, their complex, or any intermediate that is reached before that rise's top. B3LYP-D4, with estimated thermal terms, judges which minima off the path are so reached. But where such a minimum seemed deep enough to raise the barrier, and its way in lay within about 30 kJ/mol of that top, ωB97M-V at 25 °C settles it for all methods. Every method's barrier is along the path that is lowest by ωB97M-V, which needn't be its own lowest. Rates are Eyring's, with no tunnelling or recrossing. The continuum is that of pure water at 25 °C at every temperature, which is a rough stand-in for a hot or concentrated bath, and its own entropy is counted in the energy. Bringing molecules together costs a gas's entropy here, so a barrier from the separate reactants probably grows too fast with temperature, by roughly 15 kJ/mol in 100 K, and these rates give no reliable activation energy."}, "known_errors": "These calculations missed their check against measurements, in every method. On 31 measured rates of molecules in water, ωB97M-V's barriers are 13 kJ/mol (17%) off on average, which is over a hundredfold in rate. It orders 49 of 53 clearly different pairs of molecules' rates rightly, but its differences are about as far off as the measured ones are large. Against 19 etch rates of Si, Ge and their compounds, each taken as one site's barrier, it's 27 kJ/mol (30%) off, and orders only 16 of 21 clear pairs rightly, so it doesn't predict selectivities. Its 22 activation energies are 30 kJ/mol (51%) too low on average. No molecule tested an oxidation, fluoride's attack on Si, or any bond of Si or Ge but Si–O, and nothing tested HfO₂, ZrO₂, a low-k film or any III–V compound but AlN. For metals, ωB97M-V's barriers are 15 kJ/mol (29%) too low on average for eight exchanges on dissolved Al and Ga. Against nine etch rates of metals' oxides they are 44 (54%) too low, and order only 8 of 14 clear pairs rightly. In our own tests, three new searches in place of the one, with an earlier and less thorough way of following them up, moved 102 barriers by 4 kJ/mol (6%) on average, 13 of them by over 10, and by at most 26. Converging and vibrating the structures again in a triple-zeta basis on every atom moved 21 smaller cases' barriers by 1.2 kJ/mol (1.4%) on average, and by at most 4. The forces leave out the grid's response. Adding it, on a finer grid, moved 34 structures' free energies by 0.3 kJ/mol on average (0.4% of a typical barrier), and by at most 3.", "separate_reactants": {"about": "The zero of every level is the cluster alone at 1 mol/L, and the etchant together with its waters at 1 mol/L, each in the continuum. Its metal has taken up no more water there, so the other levels include any that it then binds.", "cluster": {"centre": "Sc6", "centre's_charge": 1.48, "centre's_neighbours": [{"atoms": "Sc6–O5", "group": "O(Si), which leaves", "length_ang": 1.986, "bond_order": 0.64, "charge": -1.02, "hydrogen_bonds_accepted": 0}, {"atoms": "Sc6–O7", "group": "OH", "length_ang": 1.944, "bond_order": 0.8, "charge": -0.92, "hydrogen_bonds_accepted": 0, "angle_from_the_leaving_atom": 112}, {"atoms": "Sc6–O8", "group": "OH", "length_ang": 1.941, "bond_order": 0.8, "charge": -0.92, "hydrogen_bonds_accepted": 0, "angle_from_the_leaving_atom": 113}, {"atoms": "Sc6–O9", "group": "OH₂", "length_ang": 2.166, "bond_order": 0.34, "charge": -0.72, "hydrogen_bonds_accepted": 0, "angle_from_the_leaving_atom": 92}], "highest_filled_eV": -10.788, "lowest_empty_eV": 0.459}, "etchant_with_its_waters": {"molecules": "H₂O₂ + 3 H₂O", "highest_filled_eV": -10.452}}, "mechanism": "binding first: the metal takes a new group, beside its waters or in place of one, and the bond breaks afterwards", "lowest_path_found": [{"point": "the reactants' complex", "molecules": "ScSiH₁₁O₉ + H₂O₂ + H₂O", "free_energy_at_25_C_kJ_per_mol": {"ωB97M-V": -52.7, "PBE0-D3(BJ)": -45.0, "r²SCAN-D4": -59.3, "LC-ωPBE-D3(BJ)": -46.7, "ωB97M-V in C-PCM": -61.9}, "energy_without_thermal_terms_by_ωB97M-V_kJ_per_mol": -127.9, "centre": "Sc6", "centre's_charge": 1.36, "centre's_neighbours": [{"atoms": "Sc6–O5", "group": "O(Si), which leaves", "length_ang": 1.998, "bond_order": 0.67, "charge": -1.0, "hydrogen_bonds_accepted": 0}, {"atoms": "Sc6–O7", "group": "OH", "length_ang": 2.019, "bond_order": 0.63, "charge": -0.88, "hydrogen_bonds_accepted": 1, "angle_from_the_leaving_atom": 98}, {"atoms": "Sc6–O9", "group": "OH₂", "length_ang": 2.269, "bond_order": 0.28, "charge": -0.71, "hydrogen_bonds_accepted": 0, "angle_from_the_leaving_atom": 174}, {"atoms": "Sc6–O12", "group": "OH₂", "length_ang": 2.263, "bond_order": 0.29, "charge": -0.7, "hydrogen_bonds_accepted": 0, "angle_from_the_leaving_atom": 94}, {"atoms": "Sc6–O13", "group": "OH", "length_ang": 2.066, "bond_order": 0.53, "charge": -0.86, "hydrogen_bonds_accepted": 2, "angle_from_the_leaving_atom": 90}, {"atoms": "Sc6–O14", "group": "OH₂", "length_ang": 2.226, "bond_order": 0.31, "charge": -0.73, "hydrogen_bonds_accepted": 0, "angle_from_the_leaving_atom": 92}]}, {"point": "saddle 1", "what": "Between the two ends of its descents, Sc6–O11 forms.", "unstable_mode_per_cm": "88i", "that_mode_mostly_changes": ["Sc6–O11"], "free_energy_at_25_C_kJ_per_mol": {"ωB97M-V": -19.0, "PBE0-D3(BJ)": -14.0, "r²SCAN-D4": -25.3, "LC-ωPBE-D3(BJ)": -11.9, "ωB97M-V in C-PCM": -27.1}, "energy_without_thermal_terms_by_ωB97M-V_kJ_per_mol": -97.4, "centre": "Sc6", "centre's_charge": 1.36, "centre's_neighbours": [{"atoms": "Sc6–O5", "group": "O(Si), which leaves", "length_ang": 1.995, "bond_order": 0.65, "charge": -0.99, "hydrogen_bonds_accepted": 0}, {"atoms": "Sc6–O7", "group": "OH₂", "length_ang": 2.248, "bond_order": 0.29, "charge": -0.72, "hydrogen_bonds_accepted": 0, "angle_from_the_leaving_atom": 163}, {"atoms": "Sc6–O8", "group": "OH", "length_ang": 2.034, "bond_order": 0.58, "charge": -0.9, "hydrogen_bonds_accepted": 1, "angle_from_the_leaving_atom": 94}, {"atoms": "Sc6–O9", "group": "OH₂", "length_ang": 2.2, "bond_order": 0.33, "charge": -0.74, "hydrogen_bonds_accepted": 0, "angle_from_the_leaving_atom": 88}, {"atoms": "Sc6–O11", "group": "OH(O)", "length_ang": 3.128, "bond_order": 0.06, "charge": -0.43, "hydrogen_bonds_accepted": 0, "angle_from_the_leaving_atom": 86}, {"atoms": "Sc6–O13", "group": "OH", "length_ang": 1.957, "bond_order": 0.81, "charge": -0.91, "hydrogen_bonds_accepted": 0, "angle_from_the_leaving_atom": 104}]}, {"point": "intermediate 1", "what": "an intermediate with the bond whole, and a new group other than water on the metal", "molecules": "ScSiH₁₁O₁₀ + 2 H₂O", "free_energy_at_25_C_kJ_per_mol": {"ωB97M-V": -39.6, "PBE0-D3(BJ)": -32.5, "r²SCAN-D4": -46.4, "LC-ωPBE-D3(BJ)": -32.0, "ωB97M-V in C-PCM": -54.8}, "energy_without_thermal_terms_by_ωB97M-V_kJ_per_mol": -115.3, "centre": "Sc6", "centre's_charge": 1.35, "centre's_neighbours": [{"atoms": "Sc6–O5", "group": "O(Si), which leaves", "length_ang": 2.039, "bond_order": 0.57, "charge": -1.0, "hydrogen_bonds_accepted": 1}, {"atoms": "Sc6–O7", "group": "OH", "length_ang": 2.022, "bond_order": 0.62, "charge": -0.9, "hydrogen_bonds_accepted": 1, "angle_from_the_leaving_atom": 100}, {"atoms": "Sc6–O8", "group": "OH", "length_ang": 1.992, "bond_order": 0.69, "charge": -0.88, "hydrogen_bonds_accepted": 1, "angle_from_the_leaving_atom": 92}, {"atoms": "Sc6–O9", "group": "OH₂", "length_ang": 2.254, "bond_order": 0.29, "charge": -0.7, "hydrogen_bonds_accepted": 0, "angle_from_the_leaving_atom": 170}, {"atoms": "Sc6–O11", "group": "OH(O)", "length_ang": 2.385, "bond_order": 0.22, "charge": -0.41, "hydrogen_bonds_accepted": 0, "angle_from_the_leaving_atom": 91}, {"atoms": "Sc6–O13", "group": "OH₂", "length_ang": 2.232, "bond_order": 0.3, "charge": -0.73, "hydrogen_bonds_accepted": 0, "angle_from_the_leaving_atom": 91}]}, {"point": "saddle 2", "what": "Between the two ends of its descents, H27 moves from O14 to O13 and H28 moves from O11 to O14.", "unstable_mode_per_cm": "1209i", "that_mode_mostly_changes": ["O13–H27", "O14–H27", "O14–H28", "O11–H28"], "free_energy_at_25_C_kJ_per_mol": {"ωB97M-V": -18.5, "PBE0-D3(BJ)": -18.7, "r²SCAN-D4": -40.3, "LC-ωPBE-D3(BJ)": -16.5, "ωB97M-V in C-PCM": -35.2}, "energy_without_thermal_terms_by_ωB97M-V_kJ_per_mol": -86.6, "centre": "Sc6", "centre's_charge": 1.38, "centre's_neighbours": [{"atoms": "Sc6–O5", "group": "O(Si), which leaves", "length_ang": 2.051, "bond_order": 0.54, "charge": -1.01, "hydrogen_bonds_accepted": 1}, {"atoms": "Sc6–O7", "group": "OH", "length_ang": 2.006, "bond_order": 0.66, "charge": -0.9, "hydrogen_bonds_accepted": 1, "angle_from_the_leaving_atom": 96}, {"atoms": "Sc6–O8", "group": "OH₂", "length_ang": 2.263, "bond_order": 0.28, "charge": -0.72, "hydrogen_bonds_accepted": 0, "angle_from_the_leaving_atom": 83}, {"atoms": "Sc6–O9", "group": "OH₂", "length_ang": 2.186, "bond_order": 0.35, "charge": -0.72, "hydrogen_bonds_accepted": 0, "angle_from_the_leaving_atom": 91}, {"atoms": "Sc6–O11", "group": "O(O)", "length_ang": 2.232, "bond_order": 0.33, "charge": -0.47, "hydrogen_bonds_accepted": 1, "angle_from_the_leaving_atom": 90}, {"atoms": "Sc6–O13", "group": "OH", "length_ang": 2.111, "bond_order": 0.46, "charge": -0.83, "hydrogen_bonds_accepted": 1, "angle_from_the_leaving_atom": 168}], "other_changing_bonds": [{"atoms": "O11–H28", "length_ang": 1.215, "bond_order": 0.41}, {"atoms": "O13–H27", "length_ang": 1.249, "bond_order": 0.38}, {"atoms": "O14–H27", "length_ang": 1.181, "bond_order": 0.45}, {"atoms": "O14–H28", "length_ang": 1.211, "bond_order": 0.43}]}, {"point": "intermediate 2", "what": "an intermediate with the bond whole, and a new group other than water on the metal", "molecules": "ScSiH₁₁O₁₀ + 2 H₂O", "free_energy_at_25_C_kJ_per_mol": {"ωB97M-V": -55.2, "PBE0-D3(BJ)": -42.9, "r²SCAN-D4": -66.5, "LC-ωPBE-D3(BJ)": -43.6, "ωB97M-V in C-PCM": -65.7}, "energy_without_thermal_terms_by_ωB97M-V_kJ_per_mol": -135.1, "centre": "Sc6", "centre's_charge": 1.34, "centre's_neighbours": [{"atoms": "Sc6–O5", "group": "O(Si), which leaves", "length_ang": 2.055, "bond_order": 0.53, "charge": -1.0, "hydrogen_bonds_accepted": 1}, {"atoms": "Sc6–O7", "group": "OH₂", "length_ang": 2.255, "bond_order": 0.29, "charge": -0.7, "hydrogen_bonds_accepted": 0, "angle_from_the_leaving_atom": 167}, {"atoms": "Sc6–O8", "group": "OH₂", "length_ang": 2.288, "bond_order": 0.27, "charge": -0.71, "hydrogen_bonds_accepted": 0, "angle_from_the_leaving_atom": 93}, {"atoms": "Sc6–O9", "group": "OH", "length_ang": 2.06, "bond_order": 0.57, "charge": -0.91, "hydrogen_bonds_accepted": 1, "angle_from_the_leaving_atom": 93}, {"atoms": "Sc6–O10", "group": "OH(O)", "length_ang": 2.232, "bond_order": 0.27, "charge": -0.43, "hydrogen_bonds_accepted": 0, "angle_from_the_leaving_atom": 95}, {"atoms": "Sc6–O11", "group": "O(O)", "length_ang": 2.032, "bond_order": 0.55, "charge": -0.56, "hydrogen_bonds_accepted": 0, "angle_from_the_leaving_atom": 100}, {"atoms": "Sc6–O12", "group": "OH₂", "length_ang": 2.312, "bond_order": 0.26, "charge": -0.73, "hydrogen_bonds_accepted": 0, "angle_from_the_leaving_atom": 85}]}, {"point": "saddle 3", "what": "Between the two ends of its descents, H22 moves from O14 to O5 and H24 moves from O12 to O14.", "unstable_mode_per_cm": "1155i", "that_mode_mostly_changes": ["O12–H24", "O14–H22", "O5–H22", "O14–H24"], "free_energy_at_25_C_kJ_per_mol": {"ωB97M-V": -19.9, "PBE0-D3(BJ)": -17.7, "r²SCAN-D4": -44.3, "LC-ωPBE-D3(BJ)": -15.8, "ωB97M-V in C-PCM": -36.6}, "energy_without_thermal_terms_by_ωB97M-V_kJ_per_mol": -87.1, "centre": "Sc6", "centre's_charge": 1.36, "centre's_neighbours": [{"atoms": "Sc6–O5", "group": "OH(Si), which leaves", "length_ang": 2.211, "bond_order": 0.34, "charge": -0.94, "hydrogen_bonds_accepted": 0}, {"atoms": "Sc6–O7", "group": "OH", "length_ang": 2.075, "bond_order": 0.52, "charge": -0.88, "hydrogen_bonds_accepted": 2, "angle_from_the_leaving_atom": 85}, {"atoms": "Sc6–O8", "group": "OH₂", "length_ang": 2.285, "bond_order": 0.28, "charge": -0.73, "hydrogen_bonds_accepted": 0, "angle_from_the_leaving_atom": 83}, {"atoms": "Sc6–O9", "group": "OH₂", "length_ang": 2.245, "bond_order": 0.3, "charge": -0.7, "hydrogen_bonds_accepted": 0, "angle_from_the_leaving_atom": 157}, {"atoms": "Sc6–O10", "group": "OH(O)", "length_ang": 2.241, "bond_order": 0.26, "charge": -0.4, "hydrogen_bonds_accepted": 0, "angle_from_the_leaving_atom": 84}, {"atoms": "Sc6–O11", "group": "O(O)", "length_ang": 2.038, "bond_order": 0.56, "charge": -0.54, "hydrogen_bonds_accepted": 0, "angle_from_the_leaving_atom": 124}, {"atoms": "Sc6–O12", "group": "OH", "length_ang": 2.127, "bond_order": 0.45, "charge": -0.84, "hydrogen_bonds_accepted": 1, "angle_from_the_leaving_atom": 85}], "other_changing_bonds": [{"atoms": "O5–H22", "length_ang": 1.181, "bond_order": 0.43}, {"atoms": "O12–H24", "length_ang": 1.265, "bond_order": 0.37}, {"atoms": "O14–H22", "length_ang": 1.239, "bond_order": 0.39}, {"atoms": "O14–H24", "length_ang": 1.163, "bond_order": 0.47}]}, {"point": "intermediate 3", "what": "an intermediate with the bond whole, and a new group other than water on the metal", "molecules": "ScSiH₁₁O₁₀ + 2 H₂O", "free_energy_at_25_C_kJ_per_mol": {"ωB97M-V": -25.0, "PBE0-D3(BJ)": -16.9, "r²SCAN-D4": -41.4, "LC-ωPBE-D3(BJ)": -16.1, "ωB97M-V in C-PCM": -31.1}, "energy_without_thermal_terms_by_ωB97M-V_kJ_per_mol": -105.4, "centre": "Sc6", "centre's_charge": 1.34, "centre's_neighbours": [{"atoms": "Sc6–O5", "group": "OH(Si), which leaves", "length_ang": 2.305, "bond_order": 0.25, "charge": -0.86, "hydrogen_bonds_accepted": 0}, {"atoms": "Sc6–O7", "group": "OH₂", "length_ang": 2.233, "bond_order": 0.31, "charge": -0.73, "hydrogen_bonds_accepted": 0, "angle_from_the_leaving_atom": 81}, {"atoms": "Sc6–O8", "group": "OH₂", "length_ang": 2.277, "bond_order": 0.28, "charge": -0.71, "hydrogen_bonds_accepted": 0, "angle_from_the_leaving_atom": 82}, {"atoms": "Sc6–O9", "group": "OH", "length_ang": 1.968, "bond_order": 0.79, "charge": -0.91, "hydrogen_bonds_accepted": 0, "angle_from_the_leaving_atom": 170}, {"atoms": "Sc6–O10", "group": "O(O)", "length_ang": 2.047, "bond_order": 0.52, "charge": -0.54, "hydrogen_bonds_accepted": 1, "angle_from_the_leaving_atom": 91}, {"atoms": "Sc6–O11", "group": "OH(O)", "length_ang": 2.181, "bond_order": 0.32, "charge": -0.43, "hydrogen_bonds_accepted": 0, "angle_from_the_leaving_atom": 86}, {"atoms": "Sc6–O12", "group": "OH₂", "length_ang": 2.249, "bond_order": 0.3, "charge": -0.71, "hydrogen_bonds_accepted": 0, "angle_from_the_leaving_atom": 84}]}, {"point": "saddle 4", "what": "Between the two ends of its descents, Sc6–O5 breaks.", "unstable_mode_per_cm": "59i", "that_mode_mostly_changes": ["O5–Sc6"], "free_energy_at_25_C_kJ_per_mol": {"ωB97M-V": -11.5, "PBE0-D3(BJ)": -8.3, "r²SCAN-D4": -28.3, "LC-ωPBE-D3(BJ)": -4.2, "ωB97M-V in C-PCM": -22.3}, "energy_without_thermal_terms_by_ωB97M-V_kJ_per_mol": -93.6, "centre": "Sc6", "centre's_charge": 1.37, "centre's_neighbours": [{"atoms": "Sc6–O5", "group": "OH(Si), which leaves", "length_ang": 3.005, "bond_order": 0.07, "charge": -0.9, "hydrogen_bonds_accepted": 1}, {"atoms": "Sc6–O7", "group": "OH₂", "length_ang": 2.231, "bond_order": 0.31, "charge": -0.72, "hydrogen_bonds_accepted": 0, "angle_from_the_leaving_atom": 79}, {"atoms": "Sc6–O8", "group": "OH₂", "length_ang": 2.263, "bond_order": 0.27, "charge": -0.73, "hydrogen_bonds_accepted": 0, "angle_from_the_leaving_atom": 59}, {"atoms": "Sc6–O9", "group": "OH", "length_ang": 2.068, "bond_order": 0.52, "charge": -0.88, "hydrogen_bonds_accepted": 2, "angle_from_the_leaving_atom": 82}, {"atoms": "Sc6–O10", "group": "OH(O)", "length_ang": 2.218, "bond_order": 0.28, "charge": -0.42, "hydrogen_bonds_accepted": 0, "angle_from_the_leaving_atom": 145}, {"atoms": "Sc6–O11", "group": "O(O)", "length_ang": 2.01, "bond_order": 0.61, "charge": -0.54, "hydrogen_bonds_accepted": 0, "angle_from_the_leaving_atom": 174}, {"atoms": "Sc6–O12", "group": "OH", "length_ang": 2.01, "bond_order": 0.65, "charge": -0.89, "hydrogen_bonds_accepted": 1, "angle_from_the_leaving_atom": 76}]}, {"point": "the products' complex", "molecules": "ScH₉O₇ + SiH₄O₄ + H₂O", "free_energy_at_25_C_kJ_per_mol": {"ωB97M-V": -39.0, "PBE0-D3(BJ)": -28.6, "r²SCAN-D4": -53.0, "LC-ωPBE-D3(BJ)": -29.5, "ωB97M-V in C-PCM": -43.5}, "energy_without_thermal_terms_by_ωB97M-V_kJ_per_mol": -115.2, "centre": "Sc6", "centre's_charge": 1.35, "centre's_neighbours": [{"atoms": "Sc6–O5", "group": "OH(Si), which leaves", "length_ang": 3.972, "bond_order": 0, "charge": -0.96, "hydrogen_bonds_accepted": 0}, {"atoms": "Sc6–O7", "group": "OH₂", "length_ang": 2.26, "bond_order": 0.29, "charge": -0.7, "hydrogen_bonds_accepted": 0}, {"atoms": "Sc6–O8", "group": "OH₂", "length_ang": 2.291, "bond_order": 0.27, "charge": -0.71, "hydrogen_bonds_accepted": 0}, {"atoms": "Sc6–O9", "group": "OH", "length_ang": 2.035, "bond_order": 0.62, "charge": -0.88, "hydrogen_bonds_accepted": 1}, {"atoms": "Sc6–O10", "group": "OH(O)", "length_ang": 2.268, "bond_order": 0.26, "charge": -0.42, "hydrogen_bonds_accepted": 0}, {"atoms": "Sc6–O11", "group": "O(O)", "length_ang": 2.06, "bond_order": 0.5, "charge": -0.52, "hydrogen_bonds_accepted": 1}, {"atoms": "Sc6–O12", "group": "OH", "length_ang": 2.053, "bond_order": 0.55, "charge": -0.86, "hydrogen_bonds_accepted": 2}, {"atoms": "Sc6–O14", "group": "OH₂", "length_ang": 2.288, "bond_order": 0.28, "charge": -0.7, "hydrogen_bonds_accepted": 0}]}], "barrier": {"at_25_C_kJ_per_mol": {"ωB97M-V": 49.5, "PBE0-D3(BJ)": 42.8, "r²SCAN-D4": 48.2, "LC-ωPBE-D3(BJ)": 47.2, "ωB97M-V in C-PCM": 43.4}, "range_over_the_methods_kJ_per_mol": 6.7, "that_range_as_percent_of_ωB97M-V's_barrier": 14, "by_ωB97M-V_it_runs": "from intermediate 5, a side well that is reached more easily than that top, to saddle 4", "its_parts_by_ωB97M-V_kJ_per_mol": {"energy_in_a_vacuum": -12.6, "the_continuum": 60.3, "zero_point_energy": -2.6, "thermal_enthalpy": -4.0, "minus_T_times_entropy": 8.3}, "the_same_rise_by_the_structures'_B3LYP-D4_kJ_per_mol": 46.7}, "rates": [{"celsius": 25, "barrier_by_ωB97M-V_kJ_per_mol": 49.5, "log10_of_the_rate_per_second_with_1_mol_per_L_of_etchant": {"ωB97M-V": 4.1, "PBE0-D3(BJ)": 5.3, "r²SCAN-D4": 4.4, "LC-ωPBE-D3(BJ)": 4.5, "ωB97M-V in C-PCM": 5.2}}, {"celsius": 80, "barrier_by_ωB97M-V_kJ_per_mol": 51.0, "log10_of_the_rate_per_second_with_1_mol_per_L_of_etchant": {"ωB97M-V": 5.3, "PBE0-D3(BJ)": 6.3, "r²SCAN-D4": 5.5, "LC-ωPBE-D3(BJ)": 5.7, "ωB97M-V in C-PCM": 6.2}}], "another_path": {"mechanism": "binding first: the metal takes a new group, beside its waters or in place of one, and the bond breaks afterwards", "points": ["the reactants' complex", "saddle 1", "intermediate 1", "saddle 2", "intermediate 2", {"point": "saddle 5", "what": "Between the two ends of its descents, Sc6–O11 goes from 2.25 to 2.05 Å, H22 moves from O14 to O5 and H29 moves from O11 to O14.", "unstable_mode_per_cm": "1044i", "that_mode_mostly_changes": ["O5–H22", "O14–H22", "O11–H29", "O14–H29"], "free_energy_at_25_C_kJ_per_mol": {"ωB97M-V": -19.8, "PBE0-D3(BJ)": -16.8, "r²SCAN-D4": -47.8, "LC-ωPBE-D3(BJ)": -16.1, "ωB97M-V in C-PCM": -27.6}, "energy_without_thermal_terms_by_ωB97M-V_kJ_per_mol": -86.8, "centre": "Sc6", "centre's_charge": 1.33, "centre's_neighbours": [{"atoms": "Sc6–O5", "group": "OH(Si), which leaves", "length_ang": 2.167, "bond_order": 0.38, "charge": -0.94, "hydrogen_bonds_accepted": 0}, {"atoms": "Sc6–O7", "group": "OH₂", "length_ang": 2.263, "bond_order": 0.29, "charge": -0.71, "hydrogen_bonds_accepted": 0, "angle_from_the_leaving_atom": 91}, {"atoms": "Sc6–O8", "group": "OH₂", "length_ang": 2.248, "bond_order": 0.3, "charge": -0.7, "hydrogen_bonds_accepted": 0, "angle_from_the_leaving_atom": 89}, {"atoms": "Sc6–O9", "group": "OH", "length_ang": 2.084, "bond_order": 0.54, "charge": -0.92, "hydrogen_bonds_accepted": 1, "angle_from_the_leaving_atom": 90}, {"atoms": "Sc6–O10", "group": "O(O)", "length_ang": 2.047, "bond_order": 0.52, "charge": -0.58, "hydrogen_bonds_accepted": 2, "angle_from_the_leaving_atom": 93}, {"atoms": "Sc6–O11", "group": "O(O)", "length_ang": 2.116, "bond_order": 0.41, "charge": -0.53, "hydrogen_bonds_accepted": 1, "angle_from_the_leaving_atom": 87}, {"atoms": "Sc6–O12", "group": "OH₂", "length_ang": 2.235, "bond_order": 0.31, "charge": -0.7, "hydrogen_bonds_accepted": 0, "angle_from_the_leaving_atom": 176}], "other_changing_bonds": [{"atoms": "O5–H22", "length_ang": 1.206, "bond_order": 0.41}, {"atoms": "O11–H29", "length_ang": 1.316, "bond_order": 0.33}, {"atoms": "O14–H22", "length_ang": 1.213, "bond_order": 0.41}, {"atoms": "O14–H29", "length_ang": 1.129, "bond_order": 0.51}]}, {"point": "intermediate 4", "what": "an intermediate with the bond whole, and a new group other than water on the metal", "molecules": "ScSiH₁₁O₁₀ + 2 H₂O", "free_energy_at_25_C_kJ_per_mol": {"ωB97M-V": -34.2, "PBE0-D3(BJ)": -25.4, "r²SCAN-D4": -50.6, "LC-ωPBE-D3(BJ)": -26.2, "ωB97M-V in C-PCM": -32.4}, "energy_without_thermal_terms_by_ωB97M-V_kJ_per_mol": -103.9, "centre": "Sc6", "centre's_charge": 1.3, "centre's_neighbours": [{"atoms": "Sc6–O5", "group": "OH(Si), which leaves", "length_ang": 2.327, "bond_order": 0.24, "charge": -0.87, "hydrogen_bonds_accepted": 0}, {"atoms": "Sc6–O7", "group": "OH₂", "length_ang": 2.272, "bond_order": 0.28, "charge": -0.71, "hydrogen_bonds_accepted": 0, "angle_from_the_leaving_atom": 82}, {"atoms": "Sc6–O8", "group": "OH₂", "length_ang": 2.31, "bond_order": 0.25, "charge": -0.71, "hydrogen_bonds_accepted": 0, "angle_from_the_leaving_atom": 79}, {"atoms": "Sc6–O9", "group": "OH", "length_ang": 1.992, "bond_order": 0.74, "charge": -0.94, "hydrogen_bonds_accepted": 0, "angle_from_the_leaving_atom": 165}, {"atoms": "Sc6–O10", "group": "O(O)", "length_ang": 2.028, "bond_order": 0.54, "charge": -0.56, "hydrogen_bonds_accepted": 1, "angle_from_the_leaving_atom": 91}, {"atoms": "Sc6–O11", "group": "O(O)", "length_ang": 2.047, "bond_order": 0.5, "charge": -0.56, "hydrogen_bonds_accepted": 1, "angle_from_the_leaving_atom": 89}, {"atoms": "Sc6–O12", "group": "OH₂", "length_ang": 2.28, "bond_order": 0.28, "charge": -0.72, "hydrogen_bonds_accepted": 0, "angle_from_the_leaving_atom": 83}]}, {"point": "held point 1", "what": "No clearly lower saddle was found for this part, in which Sc6–O5 breaks. So B3LYP-D4 held that bond at a series of lengths, and relaxed each structure from its neighbour, starting from an arrangement that the learned potential had searched for. This is that scan's highest point.", "scan's_lengths_ang": [2.35, 2.5, 2.66, 2.82, 2.99, 3.15], "scan's_B3LYP-D4_energies_above_a_minimum_with_the_bond_whole_kJ_per_mol": [0.0, 1.8, 6.8, 11.3, 14.0, 14.3], "free_energy_at_25_C_kJ_per_mol": {"ωB97M-V": -1.1, "PBE0-D3(BJ)": -1.7, "r²SCAN-D4": -23.9, "LC-ωPBE-D3(BJ)": 5.7, "ωB97M-V in C-PCM": -4.0}, "energy_without_thermal_terms_by_ωB97M-V_kJ_per_mol": -81.3, "centre": "Sc6", "centre's_charge": 1.36, "centre's_neighbours": [{"atoms": "Sc6–O5", "group": "OH(Si), which leaves", "length_ang": 3.151, "bond_order": 0.05, "charge": -0.9, "hydrogen_bonds_accepted": 1}, {"atoms": "Sc6–O7", "group": "OH₂", "length_ang": 2.268, "bond_order": 0.28, "charge": -0.7, "hydrogen_bonds_accepted": 0, "angle_from_the_leaving_atom": 88}, {"atoms": "Sc6–O8", "group": "OH₂", "length_ang": 2.262, "bond_order": 0.27, "charge": -0.73, "hydrogen_bonds_accepted": 0, "angle_from_the_leaving_atom": 56}, {"atoms": "Sc6–O9", "group": "OH", "length_ang": 1.959, "bond_order": 0.81, "charge": -0.91, "hydrogen_bonds_accepted": 0, "angle_from_the_leaving_atom": 166}, {"atoms": "Sc6–O10", "group": "O(O)", "length_ang": 2.024, "bond_order": 0.54, "charge": -0.56, "hydrogen_bonds_accepted": 1, "angle_from_the_leaving_atom": 81}, {"atoms": "Sc6–O11", "group": "O(O)", "length_ang": 2.031, "bond_order": 0.52, "charge": -0.56, "hydrogen_bonds_accepted": 1, "angle_from_the_leaving_atom": 82}, {"atoms": "Sc6–O12", "group": "OH₂", "length_ang": 2.266, "bond_order": 0.28, "charge": -0.73, "hydrogen_bonds_accepted": 0, "angle_from_the_leaving_atom": 83}]}, "the products' complex"], "barrier_at_25_C_kJ_per_mol": {"ωB97M-V": 59.8, "PBE0-D3(BJ)": 49.4, "r²SCAN-D4": 52.6, "LC-ωPBE-D3(BJ)": 57.0, "ωB97M-V in C-PCM": 61.8}}, "other_minima": [{"point": "intermediate 5", "what": "an intermediate with the bond whole, and a new group other than water on the metal", "molecules": "ScSiH₁₁O₁₀ + 2 H₂O", "free_energy_at_25_C_kJ_per_mol": {"ωB97M-V": -60.9, "PBE0-D3(BJ)": -51.1, "r²SCAN-D4": -76.5, "LC-ωPBE-D3(BJ)": -51.3, "ωB97M-V in C-PCM": -64.9}, "energy_without_thermal_terms_by_ωB97M-V_kJ_per_mol": -141.4, "centre": "Sc6", "centre's_charge": 1.32, "centre's_neighbours": [{"atoms": "Sc6–O5", "group": "O(Si), which leaves", "length_ang": 2.054, "bond_order": 0.54, "charge": -1.0, "hydrogen_bonds_accepted": 1}, {"atoms": "Sc6–O7", "group": "OH₂", "length_ang": 2.254, "bond_order": 0.29, "charge": -0.7, "hydrogen_bonds_accepted": 0, "angle_from_the_leaving_atom": 92}, {"atoms": "Sc6–O8", "group": "OH₂", "length_ang": 2.289, "bond_order": 0.27, "charge": -0.73, "hydrogen_bonds_accepted": 0, "angle_from_the_leaving_atom": 89}, {"atoms": "Sc6–O9", "group": "OH₂", "length_ang": 2.258, "bond_order": 0.29, "charge": -0.7, "hydrogen_bonds_accepted": 0, "angle_from_the_leaving_atom": 169}, {"atoms": "Sc6–O10", "group": "O(O)", "length_ang": 2.019, "bond_order": 0.56, "charge": -0.58, "hydrogen_bonds_accepted": 1, "angle_from_the_leaving_atom": 101}, {"atoms": "Sc6–O11", "group": "O(O)", "length_ang": 2.038, "bond_order": 0.53, "charge": -0.57, "hydrogen_bonds_accepted": 1, "angle_from_the_leaving_atom": 94}, {"atoms": "Sc6–O12", "group": "OH₂", "length_ang": 2.272, "bond_order": 0.28, "charge": -0.72, "hydrogen_bonds_accepted": 0, "angle_from_the_leaving_atom": 89}]}], "ways_into_side_wells": [{"from": "intermediate 2", "to": "intermediate 5", "point": "saddle 6", "what": "Between the two ends of its descents, Sc6–O10 goes from 2.22 to 2.04 Å, H18 moves from O12 to O7 and H25 moves from O10 to O12.", "unstable_mode_per_cm": "729i", "that_mode_mostly_changes": ["O12–H18", "O7–H18"], "free_energy_at_25_C_kJ_per_mol": {"PBE0-D3(BJ)": -31.9, "r²SCAN-D4": -57.8, "LC-ωPBE-D3(BJ)": -29.8, "ωB97M-V in C-PCM": -50.6}, "energy_without_thermal_terms_by_ωB97M-V_kJ_per_mol": -111.5, "centre": "Sc6", "centre's_charge": 1.35, "centre's_neighbours": [{"atoms": "Sc6–O5", "group": "O(Si), which leaves", "length_ang": 2.026, "bond_order": 0.61, "charge": -1.01, "hydrogen_bonds_accepted": 0}, {"atoms": "Sc6–O7", "group": "OH₂", "length_ang": 2.166, "bond_order": 0.39, "charge": -0.82, "hydrogen_bonds_accepted": 0, "angle_from_the_leaving_atom": 173}, {"atoms": "Sc6–O8", "group": "OH₂", "length_ang": 2.199, "bond_order": 0.35, "charge": -0.72, "hydrogen_bonds_accepted": 0, "angle_from_the_leaving_atom": 96}, {"atoms": "Sc6–O9", "group": "OH₂", "length_ang": 2.271, "bond_order": 0.28, "charge": -0.72, "hydrogen_bonds_accepted": 0, "angle_from_the_leaving_atom": 87}, {"atoms": "Sc6–O10", "group": "OH(O)", "length_ang": 2.187, "bond_order": 0.32, "charge": -0.43, "hydrogen_bonds_accepted": 0, "angle_from_the_leaving_atom": 98}, {"atoms": "Sc6–O11", "group": "O(O)", "length_ang": 2.069, "bond_order": 0.49, "charge": -0.55, "hydrogen_bonds_accepted": 1, "angle_from_the_leaving_atom": 92}, {"atoms": "Sc6–O13", "group": "OH₂", "length_ang": 2.278, "bond_order": 0.28, "charge": -0.7, "hydrogen_bonds_accepted": 0, "angle_from_the_leaving_atom": 88}], "other_changing_bonds": [{"atoms": "O7–H18", "length_ang": 1.161, "bond_order": 0.47}, {"atoms": "O10–H25", "length_ang": 1.035, "bond_order": 0.64}, {"atoms": "O12–H18", "length_ang": 1.273, "bond_order": 0.38}, {"atoms": "O12–H25", "length_ang": 1.531, "bond_order": 0.2}]}], "net_reaction": {"about": "That bond's reaction with the neutral reagent, between separate molecules in the continuum with no explicit water, each at 1 mol/L but for water, which is pure. Against eight measured equilibria, ωB97M-V's net reactions are 28 kJ/mol (109%) too favourable for the four in which HF replaces a borate's OH, and 6 (47%) off on average for the rest.", "smiles": "OO + O[Si](O)(O)[O][Sc]([OH])([OH])<-[OH2] >> O[O][Sc]([OH])([OH])<-[OH2] + O[Si](O)(O)O", "free_energy_at_25_C_kJ_per_mol": {"ωB97M-V": 5.2, "PBE0-D3(BJ)": 8.5, "r²SCAN-D4": -1.6, "LC-ωPBE-D3(BJ)": 10.4, "CCSD(T)": 5.7, "ωB97M-V in C-PCM": 8.7}, "energy_without_thermal_terms_by_ωB97M-V_kJ_per_mol": 12.5}, "other_saddles_or_held_points": {"about": "These are the structures' own B3LYP-D4 energies, with no thermal terms, above the reactants' complex. None is on the paths above.", "list": [{"between": ["the products' complex", "intermediate 2"], "is_a_saddle": true, "energy_kJ_per_mol": 36.8, "changing_bonds_ang": ["O–Sc 3.08"]}]}, "starts_in_the_search": 9831, "series": ["M(OH)₂(H₂O)–OSi(OH)₃, in which what changes is the element M", "Sc(OH)₂(H₂O)–OSi(OH)₃ with each etchant"], "structures_ang": {"the separate cluster": ["O -0.132 0.197 2.012", "Si 0.941 1.092 1.107", "O 0.708 2.700 1.350", "O 2.470 0.918 1.681", "O 0.716 0.595 -0.393", "Sc -0.360 -0.673 -1.479", "O 0.755 -2.048 -2.282", "O -1.607 0.225 -2.665", "O -1.371 -1.436 0.277", "H -0.171 0.307 2.974", "H -0.132 3.085 1.061", "H 2.876 0.041 1.634", "H 0.630 -2.492 -3.133", "H -1.900 -0.051 -3.544", "H -2.337 -1.528 0.316", "H -1.086 -0.931 1.083"], "the reactants' complex": ["O -1.265 -1.616 -1.488", "Si 0.232 -2.140 -0.988", "O 0.106 -3.750 -0.676", "O 1.319 -2.087 -2.219", "O 0.691 -1.227 0.251", "Sc 0.421 0.709 0.666", "O 2.199 1.377 -0.018", "O -2.984 -1.483 0.703", "O -0.078 2.842 1.258", "O 2.179 0.508 -2.459", "O 1.070 1.270 -2.993", "O 1.355 0.565 2.723", "O -0.694 0.934 -1.059", "O -1.383 0.289 1.901", "H -1.345 1.649 -1.107", "H -0.557 -4.034 -0.030", "H 1.694 -1.183 -2.369", "H 2.289 0.890 -1.518", "H -3.032 -2.336 1.162", "H -1.010 3.098 1.352", "H 0.338 3.552 0.743", "H 2.511 2.284 0.103", "H -2.458 -1.657 -0.113", "H 0.943 -0.015 3.383", "H 2.309 0.394 2.774", "H -1.258 -0.614 -1.459", "H -2.026 -0.368 1.505", "H 0.346 1.138 -2.297", "H -1.913 1.010 2.271"], "saddle 1": ["O 2.958 0.313 -3.134", "Si 1.727 -0.287 -2.217", "O 0.465 -0.559 -3.238", "O 2.316 -1.732 -1.637", "O 1.312 0.590 -0.956", "Sc 0.020 1.346 0.362", "O -1.666 1.558 1.834", "O -1.290 1.948 -1.073", "O 0.460 -0.387 1.645", "O -1.959 -0.382 -1.885", "O -1.913 -0.938 -0.551", "O -1.087 -0.105 3.912", "O 0.965 2.895 1.095", "O 0.259 -2.521 -0.013", "H 2.777 1.093 -3.680", "H -0.422 -0.588 -2.809", "H 2.643 -2.379 -2.280", "H -1.575 1.085 2.696", "H -2.054 2.483 -0.814", "H 0.406 -1.256 1.175", "H -0.028 -0.473 2.495", "H -1.771 0.605 -1.667", "H -1.128 -1.541 -0.555", "H -1.750 -0.754 4.197", "H -0.668 0.212 4.729", "H 0.159 -3.462 0.196", "H 1.795 3.229 0.727", "H -2.009 2.444 2.031", "H 1.059 -2.438 -0.584"], "intermediate 1": ["O -2.914 -1.180 -0.394", "Si -1.739 -1.517 0.700", "O -2.450 -1.901 2.137", "O -0.899 -2.889 0.295", "O -0.671 -0.322 0.766", "Sc -0.200 1.224 -0.477", "O -0.615 2.798 0.723", "O -1.841 0.939 -1.568", "O 0.656 2.718 -1.932", "O 1.762 2.553 1.658", "O 1.881 1.524 0.649", "O 1.703 -2.427 -0.424", "O 1.188 -0.092 -1.626", "O 1.753 -0.779 1.906", "H -2.670 -0.388 -0.958", "H -3.120 -1.293 2.483", "H -1.361 -3.739 0.259", "H -1.395 2.779 1.295", "H -2.243 1.549 -2.201", "H 0.656 3.651 -1.663", "H 1.534 2.553 -2.312", "H 0.795 2.815 1.497", "H 0.985 -0.244 -2.562", "H 2.073 -1.432 1.252", "H 0.798 -2.754 -0.205", "H 1.410 -0.984 -1.237", "H 2.141 -3.141 -0.910", "H 0.797 -0.696 1.660", "H 1.986 0.677 1.186"], "saddle 2": ["O -1.587 -2.141 -1.163", "Si -0.209 -2.442 -0.289", "O -0.472 -3.894 0.438", "O 1.105 -2.625 -1.258", "O -0.064 -1.203 0.716", "Sc 0.068 0.820 0.408", "O 2.041 0.938 0.753", "O -1.955 0.513 -0.557", "O -0.775 1.201 2.388", "O 2.100 -0.050 -1.680", "O 0.742 0.458 -1.689", "O -0.617 -1.274 3.359", "O -0.170 2.843 -0.146", "O 0.673 2.756 -2.403", "H -1.792 -2.676 -1.944", "H 0.279 -4.335 0.863", "H 1.578 -1.789 -1.479", "H 2.475 1.799 0.846", "H -2.029 -0.399 -0.925", "H -0.782 0.377 2.953", "H -0.452 1.932 2.938", "H 2.400 0.278 -0.779", "H -2.232 1.119 -1.261", "H -1.466 -1.710 3.530", "H -0.423 -1.441 2.400", "H -1.037 3.270 -0.079", "H 0.251 2.947 -1.317", "H 0.795 1.574 -2.166", "H 1.555 3.154 -2.457"], "intermediate 2": ["O -0.577 1.075 2.851", "Si 0.406 1.596 1.648", "O 0.376 3.245 1.621", "O 1.999 1.228 1.926", "O 0.014 0.888 0.262", "Sc -0.774 -0.981 -0.066", "O -1.690 -2.868 -0.895", "O -2.844 -0.156 -0.582", "O -1.718 -1.039 1.764", "O 1.188 -1.932 -0.545", "O 0.660 -2.122 0.812", "O -0.670 -0.426 -2.308", "O 3.120 -0.110 -0.264", "O 1.375 1.355 -1.970", "H -2.295 -2.812 -1.652", "H -0.492 3.674 1.658", "H 2.474 1.667 2.648", "H -1.104 -3.619 -1.078", "H -3.378 0.176 0.156", "H -1.467 -1.788 2.323", "H -1.082 0.247 2.560", "H 0.882 1.351 -1.102", "H -2.922 0.502 -1.291", "H 0.078 0.204 -2.449", "H -0.500 -1.175 -2.899", "H 1.944 -1.279 -0.424", "H 2.847 0.354 0.559", "H 1.359 2.269 -2.288", "H 2.790 0.477 -0.976"], "saddle 3": ["O 2.277 2.797 1.233", "Si 1.089 1.670 1.331", "O 1.502 0.496 2.398", "O -0.196 2.549 1.854", "O 0.774 0.943 -0.093", "Sc 0.079 -1.097 -0.586", "O -0.207 -1.295 1.459", "O -1.952 -0.056 -0.697", "O -1.391 -2.732 -1.040", "O 2.259 -1.614 -0.533", "O 1.318 -2.697 -0.824", "O 0.195 -0.443 -2.607", "O -2.077 0.507 1.950", "O 0.724 1.887 -2.302", "H 3.147 2.514 0.917", "H 0.957 -0.325 2.218", "H -1.001 1.999 1.985", "H -0.299 -2.187 1.824", "H -2.209 0.265 0.203", "H -2.237 -2.468 -1.436", "H -1.099 -3.522 -1.521", "H 0.755 1.538 -1.113", "H -1.958 0.725 -1.271", "H 0.460 0.794 -2.600", "H 0.802 -0.906 -3.202", "H 2.564 -1.799 0.375", "H -1.439 -0.268 1.939", "H -0.064 2.434 -2.447", "H -2.776 0.290 2.585"], "intermediate 3": ["O -1.535 3.107 -0.662", "Si -1.014 1.937 0.372", "O -2.220 1.731 1.468", "O 0.441 2.255 0.913", "O -0.861 0.472 -0.464", "Sc 0.686 -1.223 -0.245", "O 1.689 -0.038 -1.850", "O -0.363 -1.975 -2.121", "O 1.974 -2.703 -0.404", "O 0.880 -0.826 1.754", "O 1.762 0.128 1.087", "O -1.064 -2.376 0.571", "O -1.614 -0.655 2.669", "O 2.154 2.491 -1.138", "H 1.892 0.920 -1.638", "H -2.141 0.912 2.014", "H 1.239 1.040 1.100", "H 2.518 -0.422 -2.175", "H -0.638 -2.905 -2.156", "H 2.542 -2.979 0.328", "H -2.475 3.129 -0.896", "H -1.655 0.133 -0.907", "H 0.114 -1.812 -2.951", "H -1.487 -1.918 1.333", "H -1.784 -2.665 -0.011", "H -0.634 -0.563 2.550", "H -1.757 -0.876 3.602", "H 1.838 3.150 -1.774", "H 1.516 2.533 -0.370"], "saddle 4": ["O 2.418 1.301 1.192", "Si 2.531 -0.177 0.517", "O 2.597 -0.199 -1.112", "O 3.909 -0.817 1.123", "O 1.168 -1.029 0.898", "Sc -1.073 0.584 -0.287", "O -2.084 -0.265 1.511", "O -0.867 -1.625 -0.736", "O 0.248 0.753 -1.869", "O -2.952 0.488 -1.463", "O -2.528 1.801 -0.952", "O -0.124 1.871 0.931", "O -0.086 -0.783 3.291", "O -1.647 0.528 -3.794", "H -1.453 -0.480 2.244", "H 1.734 0.117 -1.528", "H 4.249 -1.640 0.743", "H -2.633 -1.056 1.390", "H -0.701 -1.844 -1.666", "H 0.509 1.673 -2.028", "H 1.472 1.655 1.150", "H -0.836 0.550 -3.213", "H -0.032 -1.818 -0.254", "H -0.414 2.788 1.032", "H 0.188 -0.027 3.836", "H -2.654 0.495 -2.422", "H -0.128 -1.539 3.898", "H -1.618 -0.327 -4.248", "H 0.807 -0.979 1.818"], "the products' complex": ["O 0.301 1.781 2.571", "Si 1.304 2.393 1.438", "O 2.065 3.719 2.034", "O 2.527 1.352 1.099", "O 0.481 2.812 0.087", "Sc -0.679 -0.983 -0.067", "O -1.075 -3.039 0.784", "O -1.004 -2.231 -1.961", "O -1.218 -0.138 1.703", "O 1.426 -1.706 -0.499", "O 1.219 -0.945 0.732", "O -0.387 0.693 -1.215", "O 2.095 0.305 -2.111", "O -2.935 -0.881 -0.436", "H -0.823 -3.822 0.268", "H 1.531 4.496 2.251", "H 2.189 0.435 0.903", "H -0.782 -3.213 1.692", "H -0.182 -2.498 -2.402", "H -2.148 0.050 1.890", "H -0.324 1.037 2.266", "H 0.099 2.046 -0.443", "H -1.571 -1.880 -2.666", "H -3.421 -0.121 -0.078", "H -1.045 0.909 -1.891", "H 1.842 -1.037 -1.122", "H 1.165 0.587 -1.873", "H -3.323 -1.052 -1.308", "H 2.672 0.931 -1.647"], "saddle 5": ["O -2.139 -2.169 0.349", "Si -2.068 -0.880 -0.667", "O -2.850 -1.319 -2.046", "O -2.848 0.439 -0.110", "O -0.505 -0.468 -0.894", "Sc 0.656 1.026 0.162", "O -0.328 0.474 2.124", "O 1.047 2.070 -1.790", "O -1.015 2.270 0.225", "O 1.961 -0.360 0.915", "O 2.389 -0.022 -0.450", "O 1.890 2.630 1.111", "O 0.227 -2.214 1.772", "O 1.321 -1.772 -1.745", "H -1.241 0.765 2.270", "H -2.707 -2.216 -2.382", "H -2.225 1.228 0.044", "H -0.297 -0.488 2.321", "H 1.634 1.632 -2.427", "H -1.114 2.947 -0.458", "H -1.339 -2.287 0.915", "H 0.307 -1.226 -1.364", "H 0.294 2.402 -2.305", "H 2.545 2.381 1.784", "H 1.453 3.430 1.443", "H 0.975 -1.726 1.332", "H 0.626 -2.884 2.346", "H 1.397 -2.631 -1.302", "H 1.951 -1.031 -1.172"], "intermediate 4": ["O -1.441 3.209 -0.808", "Si -0.788 2.131 0.236", "O -1.930 1.985 1.390", "O 0.665 2.606 0.771", "O -0.522 0.650 -0.475", "Sc 1.280 -0.800 -0.211", "O 2.254 0.632 -1.683", "O 0.484 -1.459 -2.277", "O 2.660 -2.216 -0.451", "O 1.301 -0.490 1.793", "O 2.122 0.526 1.102", "O -0.360 -2.287 0.335", "O -0.848 0.257 3.131", "O -2.542 -1.078 -0.856", "H 3.002 1.149 -1.346", "H -1.648 1.371 2.124", "H 1.305 1.827 0.966", "H 2.540 0.277 -2.539", "H -0.301 -0.994 -2.608", "H 3.199 -2.524 0.290", "H -0.913 3.490 -1.570", "H -1.327 0.109 -0.685", "H 0.277 -2.403 -2.361", "H -0.499 -2.371 1.291", "H -1.233 -2.019 -0.035", "H 0.002 0.021 2.645", "H -0.565 0.655 3.968", "H -3.373 -0.918 -0.381", "H -2.801 -1.335 -1.756"], "held point 1": ["O -1.016 3.578 -1.043", "Si -0.732 2.306 -0.052", "O -1.806 2.356 1.183", "O 0.815 2.476 0.405", "O -0.903 0.870 -0.846", "Sc 1.508 -1.090 -0.324", "O 2.820 0.380 -1.448", "O 0.481 -0.857 -2.326", "O 2.845 -2.522 -0.383", "O 0.955 -0.735 1.590", "O 1.942 0.260 1.129", "O -0.129 -2.654 -0.252", "O -1.348 0.045 2.518", "O -2.309 -1.133 0.289", "H 2.752 0.395 -2.416", "H -1.742 1.585 1.803", "H 1.268 1.627 0.735", "H 2.723 1.304 -1.164", "H -0.138 -0.117 -2.117", "H 3.795 -2.363 -0.298", "H -1.912 3.707 -1.387", "H -1.533 0.193 -0.487", "H -0.081 -1.601 -2.593", "H -0.006 -3.312 0.450", "H -1.002 -2.223 -0.062", "H -0.411 -0.208 2.228", "H -1.403 -0.116 3.471", "H -2.181 -0.823 1.220", "H -3.252 -1.328 0.181"], "intermediate 5": ["O -1.809 3.278 -0.049", "Si -0.892 2.120 0.688", "O -1.774 1.829 2.050", "O 0.583 2.751 1.061", "O -0.678 0.791 -0.196", "Sc 0.879 -0.547 -0.284", "O 1.718 0.415 -2.142", "O -0.190 -1.637 -1.990", "O 2.371 -2.191 -0.697", "O 1.709 -0.313 1.541", "O 2.208 0.716 0.606", "O -0.389 -2.022 0.891", "O -0.420 -0.341 3.108", "O -2.454 -0.190 -1.915", "H 1.172 0.432 -2.945", "H -1.418 1.078 2.578", "H 1.309 2.065 0.928", "H 2.094 1.305 -2.055", "H 2.239 -2.810 -1.433", "H 2.693 -2.724 0.047", "H -1.446 3.680 -0.852", "H -1.889 0.301 -1.254", "H -0.335 -2.588 -1.879", "H -0.602 -1.639 1.772", "H -1.238 -2.263 0.488", "H 0.461 -0.171 2.666", "H -0.230 -0.517 4.041", "H -2.582 0.425 -2.653", "H -1.089 -1.232 -2.119"], "saddle 6": ["O 0.241 -2.877 -1.823", "Si 0.421 -1.495 -2.695", "O -0.219 -1.885 -4.158", "O 2.043 -1.128 -2.861", "O -0.207 -0.226 -1.954", "Sc 0.109 0.345 -0.036", "O 0.651 1.091 1.924", "O -1.861 1.281 0.247", "O 2.332 0.219 -0.481", "O -0.929 -1.306 0.954", "O 0.453 -1.601 0.578", "O -0.739 -0.340 3.293", "O 0.480 2.455 -0.813", "O -2.957 0.927 2.636", "H 0.298 -2.654 -0.858", "H -0.113 -1.257 -4.887", "H 2.641 -1.813 -3.193", "H 0.066 0.437 2.685", "H -1.943 2.218 0.013", "H 2.473 -0.222 -1.353", "H 2.796 1.069 -0.534", "H -2.331 1.160 1.126", "H 1.588 1.053 2.163", "H -0.345 -0.773 4.062", "H -0.876 -1.090 1.964", "H 0.695 3.131 -0.150", "H 1.144 2.554 -1.513", "H -3.712 0.319 2.624", "H -2.201 0.409 3.037"]}, "run_times": ["search by a learned potential (OrbMol-v2) plus a model of solvation (29 atoms): 575 s on 32 vCPUs (Intel Xeon).", "convergence of saddles, with the descents to their ends, by B3LYP-D4 in C-PCM water, in PySCF, 10 runs (29 atoms): 415 to 1,363 s each on 16 vCPUs (AMD EPYC, Intel Xeon).", "relaxation of the lowest candidates by B3LYP-D4 in C-PCM water, in PySCF, 12 runs (29 atoms): 62 to 886 s each on 16 vCPUs (AMD EPYC, Intel Xeon).", "search by a learned potential (OrbMol-v2) plus a model of solvation, 7 runs (11 to 29 atoms): 98 to 2,743 s each on 16 vCPUs (AMD EPYC).", "vibrations by B3LYP-D4 in C-PCM water, in PySCF, 15 runs (29 atoms): 697 to 1,374 s each on 32 vCPUs (AMD EPYC, Intel Xeon).", "def2-TZVPD single points in PySCF, in four functionals in SMD water, and in ωB97M-V also in C-PCM and a vacuum, 20 runs (29 atoms): 764 to 1,888 s each on 8 vCPUs (AMD EPYC, Intel Xeon).", "relaxed scan of a bond by B3LYP-D4 in C-PCM water, in PySCF (29 atoms): 985 s on 16 vCPUs (AMD EPYC).", "relaxation of the lowest candidates by B3LYP-D4 in C-PCM water, in PySCF (16 atoms): 270 s on 8 vCPUs (Intel Xeon).", "vibrations by B3LYP-D4 in C-PCM water, in PySCF (16 atoms): 265 s on 16 vCPUs (Intel Xeon).", "relaxation of the lowest candidates by B3LYP-D4 in C-PCM water, in PySCF, 4 runs (4 to 13 atoms): 19 to 231 s each on 4 vCPUs (AMD EPYC).", "vibrations by B3LYP-D4 in C-PCM water, in PySCF, 4 runs (4 to 13 atoms): 13 to 220 s each on 4 vCPUs (AMD EPYC, Intel Xeon).", "search by a learned potential (OrbMol-v2) plus a model of solvation, 2 runs (4 to 9 atoms): 60 to 208 s each on 4 vCPUs (AMD EPYC).", "def2-TZVPD single points in PySCF, in four functionals in SMD water, and in ωB97M-V also in C-PCM and a vacuum, 5 runs (4 to 16 atoms): 22 to 438 s each on 4 vCPUs (AMD EPYC, Intel Xeon)."]}